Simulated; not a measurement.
{"formula": "Zn2SnO4", "space_group": "P4_122", "property": "surface energy and band edges", "of": {"face": "(1 1 0)", "termination": "half a plane of Zn, with ZnO at 0.96 Å beneath it as cut"}, "method": {"name": "r²SCAN on a slab, with HSE06 for the band edges that are marked so", "program": "dft", "known_error": "In our tests on ten faces, ionisation energies were on average 0.4 eV off in HSE06 and 0.8 in r²SCAN, and up to 1.1 and 1.7 too low (MgO), and seven faces' affinities 0.3 and 0.4 eV off on average, and up to 0.9 and 1.2; the surface energy is untested."}, "notes": ["The band edges are the crystal's own, and leave out the face's states in the gap.", "The cut leaves half of one plane on each side, and a face that ends in a whole plane can have very different values.", "The cut breaks 10.7 Zn–O (1.97 to 2.05 Å) and 5.4 Sn–O (2.11 Å) bonds per nm², for the two new faces together.", "The slab is bare and stoichiometric. A learned potential (PET-OMat) chose its cut and starting positions, from which r²SCAN relaxed it, with its middle held. A reconstruction may have been missed.", "The values leave out spin–orbit coupling.", "The remaining notes are on the crystal's structure and ground state.", "The gap of an oxide of Zn, Cd, In or tetravalent Sn in r²SCAN is often half the real one."], "structure": {"cell": {"a": 6.133, "c": 8.616}, "sites": [["Zn", "4a", 0, 0.2248, 0], ["Zn", "4c", 0.2539, 0.2539, 0.375], ["Sn", "4b", 0.5, 0.2339, 0], ["O", "8d", 0.0103, 0.2553, 0.756], ["O", "8d", 0.2574, 0.4775, 0.9901]], "relaxed_in": "r²SCAN", "starting_structure": "a calculated one from the Alexandria database", "slab": {"atoms": 140, "thickness_A": 21.7, "surface_cell": {"a": 8.62, "b": 8.67, "gamma": 90.0}}}, "values": {"surface_energy_J_per_m2": 1.22, "ionisation_energy_eV": 6.36, "electron_affinity_eV": 4.34, "ionisation_energy_hse06_eV": 7.21, "electron_affinity_hse06_eV": 3.94, "gap_at_face_eV": 1.6, "filled_surface_states_above_valence_top_eV": 0.41, "tensile_surface_stress_averaged_over_directions_N_per_m": 0.7, "outer_atoms_move_out_from_slab_middle_A": {"Zn": -0.72}}, "measured": ["Measured on Zn2SnO4 (Fd-3m): electron affinity 4.1 eV.", "Measured on Zn2SnO4 (Fd-3m): electron affinity 4.33 eV.", "Measured on Zn2SnO4 (Fd-3m): ionisation energy 7.94 eV."], "ground_state": {"method": "r²SCAN", "program": "dft", "energy_above_hull_meV_per_atom": 8, "magnetic_order": "none"}, "run_times": {"this_property": ["The learned potential PET-OMat, first guess at the structure, which DFT may not use (28 atoms): 11 s on 4 vCPUs (AMD EPYC).", "The learned potential PET-OMat, screening and relaxations of candidate slabs, 4 runs: from 89 s (at most 128 atoms, 1 face) to 5.8 min (at most 128 atoms, 11 faces) on 16 vCPUs, summing to 12 min.", "r²SCAN relaxation in a fixed cell, 6 runs (cell with vacuum): from 60 s (56 atoms, 6 k-points, 4 steps) to 9.7 min (84 atoms, 6 k-points, 6 steps) on 16 vCPUs, summing to 35 min.", "r²SCAN single point, 8 runs (cell with vacuum): from 26 s (84 atoms, 4 k-points) to 7.3 min (168 atoms, 9 k-points) on 16 vCPUs, summing to 20 min.", "r²SCAN single point, 4 runs: from 18 s (28 atoms, 54 k-points) to 54 s (56 atoms, 4 k-points, cell with vacuum) on 4 vCPUs (AMD EPYC), summing to 2.2 min.", "r²SCAN single point with band energies, 3 runs (bands at 16 k-points, cell with vacuum): from 3.6 min (84 atoms, 12 k-points) to 52 min (168 atoms, 9 k-points) on 16 vCPUs, summing to 68 min.", "r²SCAN single point with band energies (28 atoms, 32 k-points, bands at 1 k-point): 15 s on 4 vCPUs (AMD EPYC).", "HSE06 single point with band energies (28 atoms, 32 k-points, bands at 2 k-points): 1.9 min on 16 vCPUs (AMD EPYC).", "HSE06 single point, 2 runs (4 k-points, cell with vacuum): 4.7 min (56 atoms) and 74 min (84 atoms) on 16 vCPUs (AMD EPYC).", "HSE06 single point (112 atoms, 4 k-points, cell with vacuum): 53 min on 32 vCPUs (Intel Xeon).", "Together these used 86 vCPU-hours.", "These runs were for 3 cuts of its faces together."]}}